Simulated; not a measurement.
{"formula": "Ti2Mo", "space_group": "C2/m", "property": "magnetic ground state among collinear orders", "method": {"name": "r²SCAN", "program": "dft", "known_error": "On metals with no moment on V to Ni or in an f shell in our tests, it told rightly whether a magnet has a net moment or is an antiferromagnet in 4 of 7, gave moments to 7 of 18 that have no magnetic order, and made weak magnets' moments several times too large. Its competing phases and elements may have used any of our builds. Put on one zero, their energies agreed within 0.13 meV per atom in nine of ten, but about one magnetic run in fifty ended in another state."}, "notes": ["The moments are spins alone, and a site's is that within a sphere whose radius is about 0.4 of its atom's shortest bond."], "caution": "Some of these results are doubtful; see the notes after them.", "values": {"magnetic_order": "antiferromagnetic", "kind_of_order_is_decided_in_this_method": false, "net_moment_μB_per_formula_unit": 0.0, "site_moments_μB": {"Ti": [0.17, -0.17]}, "list_of_orders": [{"order": "the ground state's order (spins opposed in all of the Ti–Ti pairs at 2.92 Å)", "energy_meV_per_magnetic_atom": -0.3}, {"order": "parallel spins (0.3 μB on Ti)", "energy_meV_per_magnetic_atom": 0}, {"order": "no moments", "energy_meV_per_magnetic_atom": 0.4}, {"order": "spins opposed in half of the Ti–Ti pairs at 2.92 Å", "energy_meV_per_magnetic_atom": 0.8}]}, "structure": {"cell": {"a": 4.546, "b": 4.555, "c": 5.122, "beta": 111.76}, "sites": [["Ti", "4i", 0.3333, 0, 0.6942], ["Mo", "2a", 0, 0, 0]], "relaxed_in": "r²SCAN", "starting_structure": "a calculated one from the Alexandria database"}, "ground_state": {"method": "r²SCAN", "program": "dft", "energy_above_hull_meV_per_atom": 46}, "notes_on_the_results": {"notes": ["By their coarse meshes of k-points, the list's energies can be several meV off.", "The crystal lies 46 meV per atom above another structure of this formula, one built by analogy with a form of TiTaMo, in space group C2/m too but with its atoms arranged differently.", "The magnetic order is undecided, since the lowest states are too close to rank with confidence. One of them has a net moment of 0.8 μB per formula unit, and the values are for another. Spins are opposed in all of the Ti–Ti pairs at 2.91 Å and in half at 2.94 Å. The spins form alternating (011) layers, 1.6 Å apart. DFT often gives a metal weak moments that the real one lacks, so this one's may not be real.", "This is the lowest state found from 13 collinear starts. The list's distances and energies, per Ti, are from rougher runs with fewer k-points, on the structure relaxed from parallel spins. With the two compared states relaxed and with the full k-points, this state lies 0.8 meV per Ti below parallel spins."]}}